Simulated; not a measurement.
{"conductor": "RhAl (CsCl type)", "fault": "Al-rich antiphase boundary on (1 0 0), with the vector 1/2[1 -1 1]", "series": ["Planar faults in RhAl (CsCl type)", "The Al-rich antiphase boundary on (1 0 0), with the vector 1/2[1 -1 1], in CsCl type conductors"], "method_of_the_energies": "Plane-wave PAW DFT in our DFT code, at 0 K, without vibrations or spin–orbit coupling. The periodic cell has 30 atoms, and two faults about 22 Å apart, which an inversion makes alike. r²SCAN relaxed its atoms (to 0.015 eV/Å, on a coarser mesh, and without the program's test for saddles) and its third vector. The energies are single points on a mesh of 1,356 k-points in the whole zone, in 2 layers along the normal, with a Gaussian smearing of 0.15 eV extrapolated to none, and with the search for lower electronic states on. Those in PBEsol and RPBE are on r²SCAN's structures, scaled evenly to each method's own bulk volume. The plane waves fade out smoothly around 450 eV in r²SCAN, 450 eV in PBEsol and 450 eV in RPBE. The fault's energy is the excess over the perfect crystal, on the same k-points in the plane, so that much of their error cancels. This fault is off the crystal's composition, so its energy depends on the chemical potential of Al. It's given at that of elemental Al, the highest possible, at which the compound needn't be stable. It rises by 1.81 J/m² for each eV by which that potential is lower.", "method_of_the_resistance": "Landauer transmission at zero bias between two semi-infinite perfect crystals, from plane-wave PAW DFT in our DFT code, in r²SCAN, PBEsol and LAK (the meta-GGA of Lebeda, Aschebrock and Kümmel), all on one structure. The junction's potential comes from a slab of 36 atoms, with about 15 Å or more of each crystal, k-points that span 38 Å or more, a Gaussian smearing of 0.1 eV and no search for lower electronic states. The program then solved that slab again with Fermi–Dirac occupations at 300 K, on k-points that it chose for an error of 2% in the resistance (1024 inequivalent ones in r²SCAN, where the table of runs counts the first run's). Each crystal's potential comes from a bulk run of its own. The plane waves fade out smoothly around 450 eV in r²SCAN, 360 eV in PBEsol and 570 eV in LAK. The conductance per area, G, is averaged over the electrons' energies at 300 K, with the atoms at rest, and is summed over 1,959 inequivalent k-points in r²SCAN, which the program refined. With G₁ and G₂ the perfect crystals' ballistic conductances, the specific resistance is 1/G − (1/G₁ + 1/G₂)/2, a formula that takes the arriving electrons' directions to be randomised. 1 fΩ m² is 10⁻¹⁵ Ω m². The junction is one fault of the periodic cell, cut midway to the next on each side, and not relaxed again.", "structure_found_by": "The crystal above a plane was moved by the vector, which has a part along the normal, so that atomic layers are missing or doubled there. The plane's place was chosen to leave it Al-rich. r²SCAN relaxed that from a shaken start, in its smallest repeat. So it's the sharp fault, with no search for a wider or rebuilt one.", "tests": "For four faults in Cu, Ru and NiAl, a cell about 1.5 times as long, on finer meshes, changed the energy by under 1% and the resistance by under 3%. On 15 ordered grain boundaries in 11 conductors, 25 Å of each crystal in the slab changed the resistance by at most 0.5%. As a second code, SIESTA with TBtrans repeated 21 of our smaller general boundaries and faults in PBEsol, on the same structures and by the same formula. Of those, 9 had guests, and all were drawn at random. Our DFT code's whole resistance differed from SIESTA's by a median 0.9%, and by at most 19%.", "lab_check": "We found no usable measurement of the resistance of a boundary or fault in such a compound. On elemental metals' clean boundaries this method missed its lab check, as in earlier studies, since real polycrystals resisted up to several times as much. These energies haven't been compared with measurements.", "geometry": {"r²SCAN_lattice_constants_A": [2.979, 2.979, 2.979], "further_slide_as_it_relaxed_A": 0.0, "Al_atoms_beyond_the_formula's_per_nm2": 11.3}, "energy_at_the_chemical_potential_of_elemental_Al_J_m2": {"r²SCAN": 0.312, "PBEsol": 0.356, "RPBE": 0.288}, "resistance": {"r²SCAN": {"specific_resistance_fOhm_m2": 1.17, "conductance_per_fOhm_m2": 0.303, "perfect_crystal's_ballistic_conductance_per_fOhm_m2": 0.47, "percent_of_channels_reflected": 35.5, "program's_estimate_of_the_k_sum's_error_in_the_conductance_percent": 1.3}, "PBEsol": {"specific_resistance_fOhm_m2": 1.21, "conductance_per_fOhm_m2": 0.3036, "perfect_crystal's_ballistic_conductance_per_fOhm_m2": 0.481, "percent_of_channels_reflected": 36.9, "program's_estimate_of_the_k_sum's_error_in_the_conductance_percent": 1.0}, "LAK": {"specific_resistance_fOhm_m2": 1.23, "conductance_per_fOhm_m2": 0.2905, "perfect_crystal's_ballistic_conductance_per_fOhm_m2": 0.453, "percent_of_channels_reflected": 35.9, "program's_estimate_of_the_k_sum's_error_in_the_conductance_percent": 1.1}}, "its_range_across_methods_as_percent_of_their_mean": 5.2, "resistivity_that_one_such_fault_across_a_line_every_10_nm_would_add_uOhm_cm": {"r²SCAN": 11.7, "PBEsol": 12.1, "LAK": 12.3}, "copper_by_the_same_methods": {"of": "the mean of six asymmetric high-angle grain boundaries", "specific_resistance_fOhm_m2": {"r²SCAN": 0.185, "PBEsol": 0.184, "LAK": 0.19}, "this_one's_over_that": {"r²SCAN": 6.3, "PBEsol": 6.6, "LAK": 6.5}}, "the_fault": {"about": "In r²SCAN, against the perfect crystal with as many atoms, so that the excess volume and the changes in pairs include the change of composition. An atom is disturbed if its dozen or so nearest neighbours lie, as a root mean square, over 0.26 Å from their places on either side, where one of the wrong element counts as missing.", "repeat's_area_A2": 8.9, "excess_volume_A3_per_A2": 0.05, "disturbed_atoms_per_nm2": 45.1, "thickness_of_their_layer_A": 4.4, "change_in_pairs_within_2.78_A_per_nm2": {"Al–Al": 45.1, "Al–Rh": -45.1, "Rh–Rh": 0.0}, "shortest_distances_A": {"Al–Al": {"here": 2.72, "in_the_bulk": 2.98}, "Al–Rh": {"here": 2.5, "in_the_bulk": 2.58}, "Rh–Rh": {"here": 2.98, "in_the_bulk": 2.98}}, "roomiest_hole's_distance_to_its_atoms_A": {"here": 1.72, "in_the_bulk": 1.67}}, "structure": {"repeat_in_the_plane_A": [[2.9785, 0.0, 0.0], [0.0, 2.9785, 0.0]], "lower_crystal": {"fills_the_heights_below_A": -0.745, "vectors_A": [[-2.9785, 0.0, 0.0], [0.0, -2.9785, 0.0], [0.0, 0.0, 2.9785]], "atoms_A": [["Rh", 0.0, 0.0, 0.0], ["Al", -1.489, -1.489, 1.489]]}, "atoms_between_A": [["Rh", 0.0, 0.0, 0.0], ["Al", 1.49, 1.489, 1.49], ["Rh", 0.001, 0.0, 2.981], ["Al", 1.49, 1.489, 4.468], ["Rh", 0.001, 0.0, 5.964], ["Al", 1.491, 1.489, 7.443], ["Rh", 0.002, 0.0, 8.979], ["Al", 1.492, 1.489, 10.333], ["Al", 0.003, -0.001, 12.057], ["Rh", 1.492, 1.489, 13.411], ["Al", 0.004, -0.001, 14.947], ["Rh", 1.494, 1.489, 16.425], ["Al", 0.005, -0.001, 17.922], ["Rh", 1.494, 1.489, 19.409], ["Al", 0.006, 0.0, 20.9], ["Rh", 1.495, 1.489, 22.39]], "upper_crystal": {"fills_the_heights_above_A": 23.134, "vectors_A": [[-2.9785, 0.0, 0.0], [0.0, -2.9785, 0.0], [0.0, 0.0, 2.9785]], "atoms_A": [["Rh", 1.495, 1.489, 22.39], ["Al", 0.006, 0.0, 23.879]]}}, "run_times": ["r²SCAN relaxation of the bulk, in our DFT code, 2 runs (1 to 2 atoms): 5 to 7 s each on 16 vCPUs (AMD EPYC).", "r²SCAN relaxation of the faulted cell, in our DFT code (30 atoms): 12 s on one H200.", "r²SCAN single points of the grains' perfect crystals, in our DFT code, 2 runs (2 atoms): 8 to 18 s each on one H200.", "r²SCAN single point of the bicrystal, in our DFT code (30 atoms): 38 s on one H200.", "PBEsol relaxation of the bulk, in our DFT code (2 atoms): 8 s on one H200.", "PBEsol single point of the bicrystal, in our DFT code (30 atoms): 20 s on one H100.", "PBEsol single points of the grains' perfect crystals, in our DFT code (2 atoms): 15 s on one H200.", "RPBE relaxation of the bulk, in our DFT code (2 atoms): 7 s on one H200.", "RPBE single point of the bicrystal, in our DFT code (30 atoms): 26 s on one H100.", "RPBE single points of the grains' perfect crystals, in our DFT code (2 atoms): 12 s on one H200.", "r²SCAN single point of elemental Al, in our DFT code (1 atoms): 7 s on one H200.", "PBEsol relaxation of the bulk, in our DFT code (1 atoms): 5 s on 16 vCPUs (AMD EPYC).", "PBEsol single point of elemental Al, in our DFT code (1 atoms): 6 s on 16 vCPUs (AMD EPYC).", "RPBE relaxation of the bulk, in our DFT code (1 atoms): 6 s on 16 vCPUs (AMD EPYC).", "RPBE single point of elemental Al, in our DFT code (1 atoms): 6 s on 16 vCPUs (AMD EPYC).", "r²SCAN transmission in our DFT code (36 atoms): 70 s on one H200.", "PBEsol transmission in our DFT code (36 atoms): 57 s on one H200.", "LAK transmission in our DFT code (36 atoms): 72 s on one H100."]}